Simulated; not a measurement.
{"formula": "Nb2C", "space_group": "Pnma", "property": "Seebeck coefficient against doping and temperature", "of": {"carriers": "electrons"}, "method": {"name": "Boltzmann equation at a constant relaxation time, on r²SCAN's bands with spin–orbit coupling", "program": "The DFT code and BoltzTraP2 26.3.1", "known_error": "In our tests on six undoped semimetals at 300 K, it had the wrong sign in four, and missed the measured coefficients by 9 to 177 μV/K. In later tests with the DFT code on ScAs and WSi₂, whose bands overlap by over 1 eV, it had the right signs, and missed their small coefficients by up to 7 μV/K. Our only test on a doped crystal whose bands overlap by over 0.1 eV in r²SCAN was Cu₃SbSe₄, which is really a semiconductor, and there it missed measured coefficients by up to 340 μV/K. Our checks add no k-points between the lines that a note describes, so a value can occasionally be off by several times what they show, above all where many bands cross near an edge, as in a supercell."}, "notes": ["Each mass is that of one parabolic band with as many electrons and the same conductivity or Seebeck coefficient. Those are of the electrons alone, and count the undoped crystal's own among them.", "The values without an axis are for grains of all orientations side by side.", "While one sign of carrier conducts, the coefficient depends on how the relaxation time changes with energy, and not on its length. The second set of values has scattering in proportion to the density of states, which in doped crystals missed measurements by more, nearly always falling short, and sometimes had the wrong sign. Among undoped semimetals it had the measured sign in CoSi, NbP, NbAs, TaAs and ScAs, but on r²SCAN's bands not in Fe₂VAl.", "Doping only moves the Fermi level in the static crystal's bands, which is crude at 10²¹ per cm³. Phonon drag and polarons are left out, and whether the crystal can be so doped or so heated isn't calculated."], "caution": "Some of these results are doubtful; see the notes after them.", "structure": {"cell": {"a": 10.973, "b": 3.093, "c": 4.976}, "sites": [["Nb", "4c", 0.0461, 0.25, 0.246], ["Nb", "4c", 0.2033, 0.25, 0.7348], ["C", "4c", 0.3757, 0.25, 0.4902]], "relaxed_in": "r²SCAN", "starting_structure": "a calculated one from the Materials Project"}, "values": {"net_doping_per_cm3": [1e+18, 1e+19, 1e+20, 1e+21], "seebeck_coefficient_microvolt_per_K": {"300 K": [-28, -28, -28, -26], "600 K": [-44, -44, -44, -45], "900 K": [-48, -48, -49, -53]}, "seebeck_coefficient_with_scattering_by_density_of_states_microvolt_per_K": {"300 K": [-32, -32, -32, -23], "600 K": [-51, -51, -50, -37], "900 K": [-57, -57, -56, -43]}, "seebeck_coefficient_by_axis_microvolt_per_K": {"a": {"300 K": [-30, -29, -29, -25], "600 K": [-50, -50, -50, -47], "900 K": [-59, -59, -59, -59]}, "b": {"300 K": [-26, -26, -28, -32], "600 K": [-33, -34, -36, -46], "900 K": [-33, -34, -35, -47]}, "c": {"300 K": [-28, -28, -28, -23], "600 K": [-47, -47, -47, -43], "900 K": [-51, -51, -51, -52]}}, "conductivity_over_relaxation_time_1e18_per_ohm_m_s": {"300 K": [94, 94, 97, 120], "600 K": [100, 100, 100, 130], "900 K": [110, 110, 110, 130]}, "conductivity_over_relaxation_time_by_axis_1e18_per_ohm_m_s": {"a": {"300 K": [82, 82, 85, 110], "600 K": [87, 87, 89, 110], "900 K": [95, 95, 97, 110]}, "b": {"300 K": [78, 78, 80, 110], "600 K": [90, 91, 92, 110], "900 K": [110, 110, 110, 120]}, "c": {"300 K": [120, 120, 130, 160], "600 K": [130, 130, 130, 160], "900 K": [140, 140, 140, 160]}}, "undoped_seebeck_coefficient_microvolt_per_K": {"300 K": -28, "600 K": -44, "900 K": -48}, "undoped_seebeck_coefficient_with_scattering_by_density_of_states_microvolt_per_K": {"300 K": -32, "600 K": -51, "900 K": -57}, "undoped_seebeck_coefficient_by_axis_microvolt_per_K": {"a": {"300 K": -30, "600 K": -50, "900 K": -59}, "b": {"300 K": -26, "600 K": -33, "900 K": -33}, "c": {"300 K": -28, "600 K": -47, "900 K": -51}}, "undoped_conductivity_over_relaxation_time_1e18_per_ohm_m_s": {"300 K": 94, "600 K": 100, "900 K": 110}, "undoped_conductivity_over_relaxation_time_by_axis_1e18_per_ohm_m_s": {"a": {"300 K": 82, "600 K": 87, "900 K": 95}, "b": {"300 K": 78, "600 K": 90, "900 K": 110}, "c": {"300 K": 120, "600 K": 130, "900 K": 140}}, "undoped_carriers_of_each_sign_per_cm3": {"300 K": 7.8e+20, "600 K": 9.4e+20, "900 K": 1.2e+21}, "fermi_level_above_the_conduction_band_bottom_eV": {"300 K": [0.16, 0.16, 0.17, 0.24], "600 K": [0.17, 0.17, 0.18, 0.24], "900 K": [0.18, 0.18, 0.18, 0.24]}, "conductivity_mass_in_electron_masses": {"300 K": [0.32, 0.32, 0.33, 0.39], "600 K": [0.36, 0.37, 0.37, 0.42], "900 K": [0.43, 0.43, 0.43, 0.47]}, "seebeck_mass_in_electron_masses": {"300 K": [1.6, 1.6, 1.6, 1.5], "600 K": [1.6, 1.6, 1.6, 1.6], "900 K": [1.6, 1.6, 1.6, 1.6]}, "highest_power_factor_over_relaxation_time_1e10_W_per_m_K2_s": {"300 K": 8.8, "600 K": 25, "900 K": 36}, "doping_at_that_power_factor_per_cm3": {"300 K": 8e+20, "600 K": 1e+21, "900 K": 1e+21}, "seebeck_coefficient_at_that_power_factor_microvolt_per_K": {"300 K": -27, "600 K": -45, "900 K": -53}, "overlap_of_these_bands_eV": 0.67}, "ground_state": {"method": "r²SCAN", "program": "dft", "energy_above_hull_meV_per_atom": 0, "magnetic_order": "none"}, "notes_on_the_results": {"notes": ["The undoped crystal's own electrons and holes change the coefficient by 10 μV/K or more up to 10²¹ per cm³ at 300 K, up to 10²¹ at 600 K and up to 10²¹ at 900 K, and the second set's often at heavier doping and lower temperature too. Those values hang on the overlap, and on giving electrons and holes the same relaxation time. r²SCAN can close a real gap.", "The bands have an overlap of 0.67 eV, against an overlap of 0.71 eV without spin–orbit coupling. A narrow gap or an overlap can change much with the method, and these results with it.", "Within 0.3 eV of their bottom, the conduction bands have minima at a point near k = (0, 0.41, 0.4) (4 valleys), at the zone-boundary point k = (0, 0.5, 0.5) (one valley, 0.01 eV higher), at a point near k = (0.11, 0.18, 0.33) (4 valleys, 0.03 eV higher), at a point near k = (0.5, 0.14, 0.28) (4 valleys, 0.13 eV higher) and further off at other points. Here k is in the reciprocal axes of the conventional cell. Valleys with a barrier of under 15 meV between them count as one. Where two bands cross, the interpolation can make the crossing look like a valley.", "The sums count the calculated bands' states within 1.2 eV of the band edges, with BoltzTraP2's limit on the Fermi function's argument (fd._FD_XMAX) set to 60. For the second set, our script finds the mean squared velocity at each energy in bins of 0.005 meV, on up to eight randomly shifted k-meshes.", "BoltzTraP2 interpolated the bands from 2,215 k-points that symmetry leaves distinct, and misses further points in and around the overlap by about 6 meV. The crystal's lattice planes lie up to 11.0 Å apart, so each k-point near a band edge was put on a line of 12 across the zone, at right angles to those planes. As a check, the sums were repeated with lines of half as many, and with a Fourier series that is smoother from one line to the next, and on a coarser mesh of the interpolated bands, each time with other random shifts. That changes the given tables of Seebeck coefficients and conductivities by 2% or less, with a coefficient's size taken as at least 86 μV/K and at most 500.", "If the real crystal has a gap, even HSE06 may leave it too narrow or closed, since the structure was relaxed without one, which can move the bonds that set it.", "The undoped values hang on the overlap, and the coefficient above all on the assumption that electrons and holes have the same relaxation time.", "The highest power factor is sought among the dopings of 10¹⁷ to 10²¹ per cm³ that give the coefficient the carriers' own sign, and leave the Fermi level within 0.5 eV of the overlap. At 600 and 900 K it is still rising at one of those limits. At 300, 600 and 900 K its coefficient is under 100 μV/K in size, so the carriers' own conduction of heat would leave a poor thermoelectric."]}, "run_times": {"this_property": ["r²SCAN+SOC single point with band energies, 10 runs (12 atoms, 324 k-points): from 27 s (bands at 56 k-points) to 3.4 min (bands at 236 k-points) on 16 vCPUs, summing to 12 min.", "BoltzTraP2, band interpolation and Boltzmann transport, 4 runs (12 atoms, 16 bands): from 86 s to 2.9 min (both of those: 2,215 irreducible k-points) on 4 vCPUs, summing to 8.3 min.", "BoltzTraP2, band interpolation and search for valleys (12 atoms, 16 bands, 809 irreducible k-points): 25 s on 4 vCPUs (Intel Xeon).", "Together these used 3.8 vCPU-hours."]}}